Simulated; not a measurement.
{"conductor": "Mo (bcc)", "boundary": "Σ3 (111)[1-10] symmetric tilt boundary", "disorientation_deg": 60.0, "guest": "C", "series": ["The resistance that guests add to the Σ3 (111)[1-10] symmetric tilt boundary of Mo (bcc)", "The resistance that C adds to conductors' grain boundaries"], "method": "Landauer transmission at zero bias between two semi-infinite perfect crystals, from plane-wave PAW DFT in our DFT code, in r²SCAN, PBEsol and LAK (the meta-GGA of Lebeda, Aschebrock and Kümmel), all on one structure. The junction's potential comes from a slab of 54 atoms, with about 15 Å or more of each crystal, k-points that span 38 Å or more, a Gaussian smearing of 0.1 eV and no search for lower electronic states. Each crystal's potential comes from a bulk run of its own. The plane waves fade out smoothly around 450 eV in r²SCAN, 390 eV in PBEsol and 570 eV in LAK. The conductance per area, G, is averaged over the electrons' energies at 300 K, with the atoms at rest, and is summed over 1,426 inequivalent k-points in r²SCAN, which the program refined. With G₁ and G₂ the perfect crystals' ballistic conductances, the specific resistance is 1/G − (1/G₁ + 1/G₂)/2, a formula that takes the arriving electrons' directions to be randomised. 1 fΩ m² is 10⁻¹⁵ Ω m². Those sizes and methods are of the cell with 5.82 guests per nm². The clean boundary has the same cutoffs, in its own repeat.", "structure_found_by": "The clean boundary is flat, ordered and at 0 K. 2,861 trials on interatomic potentials, ranked by the learned potential PET-MAD, proposed its forms. r²SCAN relaxed the best in a periodic bicrystal, whose boundaries are about 14 Å apart, and this is the lowest that ended soundly, or the simplest that ties with it. It was then set between two perfect crystals at r²SCAN's lattice, which were held at the offset of that bicrystal's grains, and r²SCAN relaxed the 19 Å between them again, in a slab with about 7 Å or more of each. At 1.45 guests per nm², a learned potential proposed the guest's sites, r²SCAN relaxed 18 of them, and the lowest sound one was taken. Each denser cell starts from that site in a smaller repeat, with no new search, so it needn't be the lowest form at its coverage, and whether it would form wasn't calculated. Every cell was relaxed as a bicrystal with guests at one of its two boundaries, whose grains could part and slide, and then between perfect crystals as the clean one was. The guests are an ordered array, and not a random one. The dilute guest had no moment over 0.1 μB, so no cell has spin.", "tests": "On 15 ordered grain boundaries in 11 conductors, 25 Å of each crystal in the slab changed the resistance by at most 0.5%. Relaxing a region about 10 Å thicker around each of those boundaries changed its resistance by at most 2%. As a second code, SIESTA with TBtrans repeated 200 of our smaller ordered boundaries in PBEsol, on the same structures and by the same formula. Of those, 95 had a guest, and 183 were drawn at random. It gave no result on 2 more. Our DFT code's whole resistance differed from SIESTA's by a median 1.3%, and by at most 20%. In seven null tests, in which the guest was the host's own atom in a shaken supercell, the resistance came within 1.5% of the clean boundary's, and our margin for a real change is twice that. Without the refined run, what the guests add in the main method moved by a median 0.2% of the clean boundary's resistance, and by at most 3%, in 51 cells of 19 cases. A null test at copper's coherent twin was then 3.6% off, so without that run the margin is 7% at a boundary that reflects under a tenth.", "lab_check": "We found no usable measurement of what a known amount of an impurity adds to a boundary's resistance. On elemental metals' clean boundaries this method missed its lab check, as in earlier studies, since real polycrystals resisted up to several times as much.", "the_dilute_site": {"about": "In r²SCAN, PBEsol and RPBE, on r²SCAN's structures, scaled to each method's lattice, at a fixed length and at 0 K. A negative energy favours the boundary over the guest's lowest site in the bulk. In 20 tests, twice the area moved such an energy by about 0.04 eV on average (3 to 6% of the mean size), and by 0.2 eV at most. The lab check above isn't of these energies.", "sort": "an added atom", "distance_from_the_boundary's_plane_A": 0.0, "segregation_energy_eV": {"r²SCAN": -2.44, "PBEsol": -2.4, "RPBE": -2.22}}, "by_coverage": [{"guests_per_nm2": 1.45, "guests'_spacing_along_their_rows_and_between_those_A": [8.9, 7.7], "doubts": ["Some of these results are doubtful; see the notes after them."], "results": {"r²SCAN": {"specific_resistance_fOhm_m2": 0.842, "conductance_per_fOhm_m2": 0.5995, "perfect_crystal's_ballistic_conductance_per_fOhm_m2": 1.21, "percent_of_channels_reflected": 50.5, "program's_estimate_of_the_k_sum's_error_in_the_conductance_percent": 0.8}, "PBEsol": {"specific_resistance_fOhm_m2": 0.824, "conductance_per_fOhm_m2": 0.6163, "perfect_crystal's_ballistic_conductance_per_fOhm_m2": 1.25, "percent_of_channels_reflected": 50.8, "program's_estimate_of_the_k_sum's_error_in_the_conductance_percent": 0.8}, "LAK": {"specific_resistance_fOhm_m2": 0.871, "conductance_per_fOhm_m2": 0.5775, "perfect_crystal's_ballistic_conductance_per_fOhm_m2": 1.16, "percent_of_channels_reflected": 50.3, "program's_estimate_of_the_k_sum's_error_in_the_conductance_percent": 0.9}}, "clean_boundary's_specific_resistance_fOhm_m2": {"r²SCAN": 0.787, "PBEsol": 0.773, "LAK": 0.807}, "added_resistance_fOhm_m2": {"r²SCAN": 0.055, "PBEsol": 0.052, "LAK": 0.064}, "added_as_percent_of_the_clean": {"r²SCAN": 7, "PBEsol": 7, "LAK": 8}, "agreement": "All 3 methods with a value have it raise the resistance, by 7% to 8%.", "in_r²SCAN": {"guest's_neighbours_within_1.25_times_its_shortest_bonds_A": {"Mo": [2.13, 2.13, 2.14, 2.14, 2.15, 2.15]}, "widening_over_the_clean_boundary_A": 0.08, "grains'_slide_from_the_start_A": 0.22, "largest_change_in_a_distance_under_3.5_A_from_the_start_A": 0.13, "guest's_Bader_charge_e": -1.5}, "notes_on_the_results": {"doubts": ["In r²SCAN and PBEsol and LAK this cell or the clean one lacks the second, refined self-consistent run, so their difference is less sure."]}}, {"guests_per_nm2": 2.91, "guests'_spacing_along_their_rows_and_between_those_A": [4.5, 7.7], "doubts": ["Some of these results are doubtful; see the notes after them."], "results": {"r²SCAN": {"specific_resistance_fOhm_m2": 0.852, "conductance_per_fOhm_m2": 0.5958, "perfect_crystal's_ballistic_conductance_per_fOhm_m2": 1.21, "percent_of_channels_reflected": 50.7, "program's_estimate_of_the_k_sum's_error_in_the_conductance_percent": 0.7}, "PBEsol": {"specific_resistance_fOhm_m2": 0.827, "conductance_per_fOhm_m2": 0.6153, "perfect_crystal's_ballistic_conductance_per_fOhm_m2": 1.25, "percent_of_channels_reflected": 50.9, "program's_estimate_of_the_k_sum's_error_in_the_conductance_percent": 0.7}, "LAK": {"specific_resistance_fOhm_m2": 0.901, "conductance_per_fOhm_m2": 0.5679, "perfect_crystal's_ballistic_conductance_per_fOhm_m2": 1.16, "percent_of_channels_reflected": 51.2, "program's_estimate_of_the_k_sum's_error_in_the_conductance_percent": 0.8}}, "clean_boundary's_specific_resistance_fOhm_m2": {"r²SCAN": 0.787, "PBEsol": 0.773, "LAK": 0.807}, "added_resistance_fOhm_m2": {"r²SCAN": 0.065, "PBEsol": 0.054, "LAK": 0.094}, "added_as_percent_of_the_clean": {"r²SCAN": 8, "PBEsol": 7, "LAK": 12}, "agreement": "All 3 methods with a value have it raise the resistance, by 7% to 12%.", "in_r²SCAN": {"guest's_neighbours_within_1.25_times_its_shortest_bonds_A": {"Mo": [2.12, 2.12, 2.13, 2.13, 2.24, 2.24]}, "widening_over_the_clean_boundary_A": 0.11, "grains'_slide_from_the_start_A": 0.3, "largest_change_in_a_distance_under_3.5_A_from_the_start_A": 0.16, "guest's_Bader_charge_e": -1.52}, "notes_on_the_results": {"doubts": ["In r²SCAN and PBEsol and LAK this cell or the clean one lacks the second, refined self-consistent run, so their difference is less sure."]}}, {"guests_per_nm2": 5.82, "guests'_spacing_along_their_rows_and_between_those_A": [4.5, 3.9], "doubts": ["Some of these results are doubtful; see the notes after them."], "results": {"r²SCAN": {"specific_resistance_fOhm_m2": 1.12, "conductance_per_fOhm_m2": 0.515, "perfect_crystal's_ballistic_conductance_per_fOhm_m2": 1.21, "percent_of_channels_reflected": 57.5, "program's_estimate_of_the_k_sum's_error_in_the_conductance_percent": 0.7}, "PBEsol": {"specific_resistance_fOhm_m2": 1.06, "conductance_per_fOhm_m2": 0.5376, "perfect_crystal's_ballistic_conductance_per_fOhm_m2": 1.25, "percent_of_channels_reflected": 57.0, "program's_estimate_of_the_k_sum's_error_in_the_conductance_percent": 0.7}, "LAK": {"specific_resistance_fOhm_m2": 1.2, "conductance_per_fOhm_m2": 0.4851, "perfect_crystal's_ballistic_conductance_per_fOhm_m2": 1.16, "percent_of_channels_reflected": 58.2, "program's_estimate_of_the_k_sum's_error_in_the_conductance_percent": 0.7}}, "clean_boundary's_specific_resistance_fOhm_m2": {"r²SCAN": 0.787, "PBEsol": 0.773, "LAK": 0.807}, "added_resistance_fOhm_m2": {"r²SCAN": 0.329, "PBEsol": 0.288, "LAK": 0.394}, "added_as_percent_of_the_clean": {"r²SCAN": 42, "PBEsol": 37, "LAK": 49}, "agreement": "All 3 methods with a value have it raise the resistance, by 37% to 49%.", "in_r²SCAN": {"guest's_neighbours_within_1.25_times_its_shortest_bonds_A": {"Mo": [2.11, 2.11, 2.13, 2.13, 2.24, 2.24]}, "widening_over_the_clean_boundary_A": 0.18, "grains'_slide_from_the_start_A": 0.29, "largest_change_in_a_distance_under_3.5_A_from_the_start_A": 0.22, "guest's_Bader_charge_e": -1.52}, "notes_on_the_results": {"doubts": ["In r²SCAN and PBEsol and LAK this cell or the clean one lacks the second, refined self-consistent run, so their difference is less sure."]}}], "the_boundary": {"about": "In r²SCAN, for the clean boundary in the periodic bicrystal. A bond joins atoms within 3.8 Å. An atom is disturbed if its neighbours lie, as a root mean square, over a tenth of the shortest bond from their places in either grain.", "lattice_constants_A": [3.151, 3.151, 3.151], "energy_J_m2": 2.026, "excess_volume_A3_per_A2": 0.26, "repeat's_area_A2": 17.2, "the_boundary's_plane_is": "no mirror or glide plane", "disturbed_atoms_per_nm2": 29.1, "net_bonds_missing_per_nm2": 23.3, "shortest_distances_A": {"bicrystal": {"Mo–Mo": 2.44}, "bulk": {"Mo–Mo": 2.73}}}, "structure_at_5.82_guests_per_nm2": {"guest's_place_among_the_atoms_between_counted_from_0": 11, "repeat_in_the_plane_A": [[4.4559, 0.0, 0.0], [2.2279, 3.8589, 0.0]], "lower_crystal": {"fills_the_heights_below_A": 4.238, "vectors_A": [[2.2279, -3.8589, 0.0], [4.4559, 0.0, 0.0], [2.2279, -1.2863, 0.9096]], "atoms_A": [["Mo", 1.122, 0.653, 6.512]]}, "atoms_between_A": [["Mo", 5.578, 3.227, 4.701], ["Mo", 3.35, 1.938, 5.598], ["Mo", 1.122, 0.653, 6.513], ["Mo", 5.578, 3.223, 7.417], ["Mo", 3.35, 1.937, 8.338], ["Mo", 1.123, 0.644, 9.241], ["Mo", 5.578, 3.217, 10.131], ["Mo", 3.351, 1.936, 11.065], ["Mo", 1.123, 0.644, 12.087], ["Mo", 5.579, 3.242, 12.706], ["Mo", 3.351, 1.771, 14.005], ["C", 1.123, 1.58, 14.005], ["Mo", 5.579, 3.241, 15.304], ["Mo", 1.123, 0.642, 15.923], ["Mo", 3.351, 1.935, 16.945], ["Mo", 5.579, 3.215, 17.879], ["Mo", 1.124, 0.641, 18.769], ["Mo", 3.352, 1.934, 19.672], ["Mo", 5.58, 3.22, 20.593], ["Mo", 1.124, 0.649, 21.497], ["Mo", 3.352, 1.934, 22.412], ["Mo", 5.58, 3.222, 23.309]], "upper_crystal": {"fills_the_heights_above_A": 23.772, "vectors_A": [[-2.2279, 3.8589, 0.0], [-4.4559, 0.0, 0.0], [-2.2279, 1.2863, 0.9096]], "atoms_A": [["Mo", 5.58, 3.22, 20.588]]}}, "run_times": ["r²SCAN relaxation between two leads, in our DFT code, 2 runs (37 to 38 atoms): 53 to 97 s each on 16 vCPUs (AMD EPYC).", "r²SCAN relaxation of a bicrystal and its third vector, in our DFT code, 2 runs (120 to 121 atoms): 15 to 19 s each on one H200.", "r²SCAN relaxation between two leads, in our DFT code, 2 runs (75 to 149 atoms): 12 to 23 s each on one H200.", "r²SCAN transmission in our DFT code, 2 runs (107 to 213 atoms): 3,908 to 6,595 s each on 32 vCPUs (Intel Xeon).", "PBEsol transmission in our DFT code, 2 runs (107 to 213 atoms): 3,779 to 4,119 s each on 32 vCPUs (AMD EPYC, Intel Xeon).", "LAK transmission in our DFT code (213 atoms): 454 s on one H100.", "r²SCAN transmission in our DFT code, 2 runs (53 to 54 atoms): 721 to 773 s each on 16 vCPUs (AMD EPYC).", "PBEsol transmission in our DFT code, 2 runs (53 to 54 atoms): 1,040 to 1,115 s each on 16 vCPUs (Intel Xeon).", "LAK transmission in our DFT code, 2 runs (53 to 54 atoms): 901 to 1,828 s each on 16 vCPUs (AMD EPYC).", "r²SCAN relaxation of a bicrystal and its third vector, in our DFT code, 4 runs (30 to 61 atoms): 35 to 213 s each on 16 vCPUs (AMD EPYC).", "LAK transmission in our DFT code (107 atoms): 1,687 s on 32 vCPUs (AMD EPYC)."]}